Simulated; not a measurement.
{"material": "amorphous Al₂O₃", "defect": "N in place of O", "method": "These results are calculated by density functional theory, in the hybrid HSE06 unless a key names another functional. The film is modelled by 6 periodic cells, with no surface, which were chosen from 8 for a low energy and a wide gap. First the learned potential PET-MAD-S 1.6 quenched them from the melt at about 60 K/ps, with springs to keep hot anions from pairing. r²SCAN then aged each by keeping whichever of over 100 local disturbances lowered it, and r²SCAN+rVV10 relaxed it to zero stress. Plain r²SCAN then relaxed its atoms once more. Each site is a random O atom of a cell. The film only relaxes about the defect, and isn't melted or annealed with it, so an impurity that was there during growth may be bonded otherwise. Our plane-wave PAW DFT code relaxed each charge at fixed volume and spin, first in r²SCAN (500 eV) from distorted starts and from the neighbouring charges' structures, and then in HSE06 (450 eV) from the best of those, at the k-point (¼, ¼, ¼), with Γ too for the band edges. Spin–orbit coupling and zero-point motion are left out. Charged cells have Kumagai and Oba's correction, and vertical levels that of Gake et al., both in our own code, with the film's dielectric constants from perturbation theory in r²SCAN, at Γ in one to three of its cells.", "known_error": "In our tests, mostly on vacancies, H and main-group guests in oxides and nitrides, a site's thermodynamic level in HSE06 moved by 0.05 eV in VASP at the same structures (root mean square), by 0.2 in a cell four times as large, and by 0.2 with 60% more starts, which moved a mean of six sites by 0.1. Most hardly moved, and a few by 1 eV or more. Those starts moved HSE06's vertical levels by 0.4 eV, and formation energies in both HSE06 and r²SCAN by 0.2, apart from two sites in Si₃N₄. Where we compared them, HSE06's gaps of such cells lay from about 1.5 eV under measured ones (SiO₂ and AlN) to about 1 over (Nb₂O₅), so whether a level near an edge is in a real film's gap isn't settled.", "check_against_measurements": "In HSE06, eleven vertical levels in amorphous oxides were 0.9 eV from measured absorption, photoemission and detrapping energies (root mean square), which misses our bar of 0.6, though an absorption also has the attraction that these leave out. The error in a change was 1.2 eV, against 2.1 for predicting none. HSE06's thermodynamic levels in two silicate glasses failed against redox potentials in melts: under 80% of pairs were in order, and changes were worse than predicting none. A melt compensates each charge and these cells don't, and the errors follow the defect's charge, by about 1 eV for each unit.", "definitions": "A level is the Fermi level at which two relaxed charges are equal in energy, whatever barrier lies between them. A vertical level keeps the atoms of its first charge, and has no attraction between electron and hole. Each method's edges are its own highest filled and lowest empty levels of the same cell with nothing added. They can be tail states, and they and the film's own traps can lie on the miscoordinated atoms that a fast quench leaves. U is the level at which a charge gains an electron less that at which it loses one. It is given only at sites where every carrier is on or beside the defect, so its mean needn't be the difference of the mean levels. A carrier counts as spread if under about half of it lies in a sphere of 15 atoms' volume. So small a cell can't hold a shallow, hydrogen-like state. A state with no unpaired electron is spin-restricted. Each method has its own state of each charge, which is the lowest that it found, except that one with a spread carrier has to be 0.7 eV lower to count, and one with a carrier trapped elsewhere 0.5 eV. Charges that weren't tried can be lower, as the film itself can trap further carriers. A bond is any contact within 0.45 Å of the covalent radii's sum that no third atom bridges at over 80°. Formation energies have the Fermi level at the method's own valence edge, and exchange atoms with N₂ molecules and O₂ molecules. They leave out what the glass itself gained, where undoing the defect shows a gain. An atom's spin or share is that in its Voronoi cell.", "charges_tried": ["+1", "0", "−1"], "site": "3 of 6", "place_angstrom": [8.75, 4.0, 5.64], "bonds_of_the_O_that_was_there_in_r2scan": "Al at 1.79, Al at 1.83, Al at 1.85 Å", "the_host_cells_atoms_by_number_of_bonds_in_r2scan": {"Al": {"4": 24, "5": 19, "6": 1}, "O": {"2": 4, "3": 59, "4": 3}}, "structure_before_relaxing_made_from_the_r2scan_host": {"lattice_angstrom": [[10.36, -0.039, 0.271], [-0.034, 10.699, -0.003], [0.277, 0.0, 10.578]], "positions_angstrom": {"Al1": [6.64, 3.49, 2.89], "Al2": [4.87, 0.6, 7.61], "Al3": [2.27, 4.06, 1.76], "Al4": [3.29, 3.56, 9.6], "Al5": [0.26, 8.84, 6.88], "Al6": [3.86, 2.22, 3.16], "Al7": [3.17, 7.87, 3.93], "Al8": [5.97, -0.2, 2.23], "Al9": [10.06, 8.43, 10.14], "Al10": [8.07, 2.17, 9.55], "Al11": [4.71, -0.04, 4.65], "Al12": [8.14, 10.13, 8.16], "Al13": [0.46, 6.26, 5.13], "Al14": [3.46, 5.35, 4.43], "Al15": [5.37, 5.02, 0.51], "Al16": [1.55, 4.8, 7.58], "Al17": [7.13, 4.72, 5.48], "Al18": [10.1, 0.79, 10.67], "Al19": [1.89, 7.46, 0.78], "Al20": [8.29, 7.27, 4.02], "Al21": [7.85, 9.95, 4.78], "Al22": [5.95, 6.98, 3.01], "Al23": [2.87, 0.37, 9.79], "Al24": [0.23, 5.87, 2.11], "Al25": [1.54, 1.74, 7.71], "Al26": [4.91, 2.13, 0.48], "Al27": [2.73, 7.64, 8.69], "Al28": [7.89, 6.03, 0.9], "Al29": [6.01, 8.45, 6.64], "Al30": [8.56, 1.35, 2.71], "Al31": [9.77, 3.57, 4.16], "Al32": [2.48, 9.98, 6.29], "Al33": [5.62, 10.11, 9.77], "Al34": [0.95, 1.42, 2.79], "Al35": [4.57, 7.96, 0.97], "Al36": [2.71, 10.08, 2.18], "Al37": [9.54, 3.67, 7.27], "Al38": [4.51, 5.61, 7.4], "Al39": [10.14, 9.27, 2.44], "Al40": [4.81, 3.06, 5.75], "Al41": [7.15, 7.49, 9.43], "Al42": [9.93, 0.85, 5.75], "Al43": [10.46, 4.06, 10.46], "Al44": [6.22, 3.58, 8.28], "O45": [9.73, 6.1, 3.99], "O46": [8.01, 3.18, 8.09], "O47": [0.76, 10.31, 5.93], "O48": [9.71, 9.16, 8.56], "O49": [5.12, 10.07, 6.33], "O50": [7.03, 6.0, 4.34], "O51": [5.39, 2.39, 2.24], "O52": [5.5, 8.72, 2.36], "O53": [8.98, 8.91, 3.73], "O54": [2.1, 6.56, 4.51], "O55": [1.24, 0.91, 9.28], "O56": [1.8, 3.81, 10.6], "O57": [6.08, 3.57, 4.6], "O58": [1.96, 5.85, 1.54], "O59": [3.99, 3.88, 0.65], "O60": [2.33, 10.07, 0.54], "O61": [8.89, 0.64, 4.27], "O62": [9.52, 5.29, 1.0], "O63": [4.83, 7.33, 7.3], "O64": [8.72, 0.54, 9.47], "O65": [9.81, 9.76, 0.74], "O66": [3.24, 9.4, 4.8], "O67": [7.5, 0.5, 1.72], "O68": [6.82, 5.84, 10.0], "O69": [4.52, 6.76, 4.11], "O70": [0.61, 4.18, 2.72], "O71": [6.48, 0.24, 8.48], "O72": [6.27, 4.9, 6.99], "O73": [6.35, -0.06, 4.04], "O74": [3.4, 4.04, 3.31], "O75": [10.36, 2.04, 7.15], "O76": [5.26, 6.37, 12.15], "O77": [8.5, 10.51, 6.46], "O78": [2.94, 0.8, 7.09], "O79": [3.82, 1.87, 9.85], "O80": [7.62, 7.09, 2.31], "O81": [2.41, 2.12, 2.14], "O82": [4.13, 1.72, 4.85], "O83": [1.13, 10.33, 2.92], "O84": [2.72, 6.01, 7.96], "O85": [10.08, 7.45, 6.29], "O86": [6.79, 4.61, 1.56], "O87": [3.88, 4.59, 5.97], "O88": [6.04, 8.53, 10.32], "O89": [5.19, 0.34, 0.63], "O90": [4.09, 0.24, 2.92], "O91": [7.08, 8.35, 5.21], "O92": [0.41, 2.14, 4.32], "O93": [2.04, 8.68, 7.39], "O94": [2.98, 8.29, 2.2], "O95": [10.09, 1.34, 1.84], "O96": [8.33, 3.04, 3.17], "O97": [6.45, 2.78, 9.97], "O98": [4.09, 10.17, 8.88], "O99": [7.21, 8.49, 7.98], "O100": [10.36, 4.52, 8.72], "O101": [8.67, 7.4, 10.3], "O102": [3.35, 7.56, -0.3], "O103": [0.7, 4.76, 6.04], "O104": [5.34, 2.32, 7.24], "O105": [2.33, 3.29, 8.04], "O106": [1.25, 7.65, 9.76], "O107": [4.68, 4.48, 8.83], "O108": [9.48, 2.62, 10.47], "O109": [10.73, 7.66, 2.03], "N110": [8.75, 4.0, 5.64]}}, "gap_in_hse06_ev": 5.53, "gap_in_r2scan_ev": 4.41, "levels": [{"charges": "+1/0", "above_valence_edge_in_hse06_ev": 0.43, "below_conduction_edge_in_hse06_ev": 5.1, "above_valence_edge_in_r2scan_ev": -0.02}, {"charges": "0/−1", "above_valence_edge_in_hse06_ev": 1.92, "below_conduction_edge_in_hse06_ev": 3.6, "above_valence_edge_in_r2scan_ev": 1.07}], "vertical_levels": [{"from_charge": "+1", "to_charge": "0", "above_valence_edge_in_hse06_ev": 4.94, "below_conduction_edge_in_hse06_ev": 0.58}, {"from_charge": "0", "to_charge": "−1", "above_valence_edge_in_hse06_ev": 3.64, "below_conduction_edge_in_hse06_ev": 1.88}], "u_by_charge_in_hse06_ev": {"0": 1.49}, "states_in_hse06": [{"charge": "+1", "unpaired_electrons": 0, "carriers": "on or beside the defect", "lowest_of_the_charges_tried_at_fermi_levels": "below 0.43 eV", "formation_energy_in_hse06_ev": 4.68, "formation_energy_in_r2scan_ev": 5.08, "correction_included_in_hse06_ev": 0.23, "bonds_of_the_added_N": "O at 1.58, Al at 1.89, Al at 1.94, Al at 2.15 Å", "new_bonds_between_anions": ["O103–N110 at 1.58 Å"], "other_minima": [{"uncorrected_energy_over_this_in_hse06_ev": -0.35, "unpaired_electrons": 2, "carriers": "some trapped elsewhere in the film"}, {"uncorrected_energy_over_this_in_hse06_ev": 0.75, "unpaired_electrons": 2}], "unpaired_electrons_tried_in_either_method": [0, 2], "starts": {"HSE06": 3, "r²SCAN": 12}, "largest_force_ev_per_angstrom": 0.035, "relaxed_positions_of_atoms_that_moved_over_0.15_angstrom": {"Al10": [7.87, 1.94, 9.63], "Al13": [0.43, 6.42, 4.97], "Al16": [1.39, 4.77, 7.53], "Al17": [7.28, 4.85, 5.61], "Al31": [9.9, 3.47, 4.17], "Al37": [9.38, 3.31, 7.56], "O46": [7.83, 2.91, 8.11], "O57": [6.32, 3.57, 4.75], "O84": [2.59, 5.98, 7.82], "O100": [10.25, 4.42, 8.69], "O103": [0.35, 4.84, 5.87], "N110": [9.3, 4.17, 5.87]}}, {"charge": "0", "unpaired_electrons": 1, "carriers": "on or beside the defect", "lowest_of_the_charges_tried_at_fermi_levels": "above 0.43 eV and below 1.92 eV", "formation_energy_in_hse06_ev": 5.11, "formation_energy_in_r2scan_ev": 5.07, "bonds_of_the_added_N": "Al at 1.87, Al at 1.89, Al at 1.90 Å", "atoms_with_most_spin": [{"atom": "N110", "spin": 0.85}], "unpaired_electrons_tried_in_either_method": [1], "starts": {"HSE06": 2, "r²SCAN": 16}, "largest_force_ev_per_angstrom": 0.01}, {"charge": "−1", "unpaired_electrons": 0, "lowest_of_the_charges_tried_at_fermi_levels": "above 1.92 eV", "formation_energy_in_hse06_ev": 7.04, "formation_energy_in_r2scan_ev": 6.14, "correction_included_in_hse06_ev": 0.23, "bonds_of_the_added_N": "Al at 1.84, Al at 1.86, Al at 1.87, Al at 2.26 Å", "unpaired_electrons_tried_in_either_method": [0], "starts": {"HSE06": 1, "r²SCAN": 6}, "largest_force_ev_per_angstrom": 0.03, "relaxed_positions_of_atoms_that_moved_over_0.15_angstrom": {"Al5": [0.29, 8.68, 6.87], "Al13": [0.24, 6.04, 5.1], "Al14": [3.02, 5.28, 4.65], "Al16": [1.69, 4.74, 7.44], "Al17": [7.29, 4.79, 5.53], "Al22": [5.8, 6.89, 3.08], "Al37": [9.46, 3.53, 7.3], "O45": [9.65, 6.26, 3.86], "O47": [0.72, 10.17, 5.89], "O54": [1.86, 6.7, 4.35], "O57": [6.26, 3.55, 4.67], "O69": [4.35, 6.68, 4.16], "O85": [10.1, 7.21, 6.46], "O100": [10.45, 4.47, 8.54], "O103": [1.43, 4.81, 5.73], "N110": [9.1, 4.34, 5.69]}}]}